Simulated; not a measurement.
{"fragment": "SiH4", "formula": "SiH4", "covered_by": "F*, 12 in the cell, or 11.9 a nm²", "face": "Rh(111)", "about": "Part of a network of reactions for the thermal atomic layer deposition of Rh on itself. The slab was cut from the crystal at rev-vdW-DF2's lattice (a = 3.811 Å), and is 6.6 Å thick, with its lowest 50% of atoms held. In rev-vdW-DF2's tests of this slab with Cl, CO and an adatom, a finer k-mesh than the energies' moved an energy of adsorption by up to 0.01 eV (0.6%), a wider cell (where the site was the same) by 0.04 eV (2.1%), and more held layers by 0.06 eV (3.0%), where the percentages are of those energies' mean size. The clean slab has no moment in rev-vdW-DF2, but r²SCAN+rVV10 has a magnetic state that is 3 meV an atom lower, which isn't used.", "method": "Plane-wave PAW DFT in our DFT code. rev-vdW-DF2 made the structures and vibrations, from starts that learned potentials proposed, and r²SCAN+rVV10, optB88-vdW and RPBE are single points on those structures. optB88-vdW is close kin to rev-vdW-DF2, so their agreement shows little. RPBE has no dispersion, so it binds large fragments too weakly, to the slab and to each other. A star marks what is adsorbed. Energies are electronic, with no zero-point energy unless they say so. PET-MAD ran with D3 dispersion. The slab is Rh64, with its lowest 32 atoms held, in a cell of 1.01 nm² by 27.5 Å, with a dipole correction. Its k-mesh is 2×2 shifted for structures and 3×3 shifted for energies, which are extrapolated from a Gaussian smearing of 0.2 eV. Each energy had a search for lower electronic states. rev-vdW-DF2's also tested for a magnet, and the other methods have spin only where it found one. In a bond or a structure the slab's atoms are marked (s) and the layer's (l), and z is from the slab's highest atom under the layer alone. Atoms count as bonded within 1.22 times the sum of their covalent radii plus 0.1 Å, and hollows of different stacking aren't told apart. Wavenumbers are with the slab held still, so by the reduced mass the stretch of a bond to one of its atoms is too low, by up to about half where that atom is much the lighter. The layer is held still too, so the stretch of a heavy atom's bond to one of its light atoms can be several times too low. The layer's copies are spectators, and whatever the equation names is added to them. Every structure has that same count, which stay whole on the slab but are arranged anew, and its energy is taken against the layer alone, as its own search arranged it, which needn't be the lowest way. What is added can squeeze the spectators into the rest of a small cell, which can cost more than on a wide face at this coverage. Only a metal atom that is added, bare or in a complex, may bond to spectators, and not if one of its ligands is their like. Any other bond to one counts as another species, and so as another step. Whether such a layer would form, or last at a process's temperature, isn't tested here.", "the_layer_alone_in_rev-vdW-DF2": {"copies_by_their_bonds": {"F to 2 Rh": 6, "F to 1 Rh": 4, "F to 3 Rh": 2}}, "known_errors": ["Against 9 binding energies of H, O and small molecules on Ru, Rh and Ir, derived from measurements, the mean absolute error was 0.33 eV (29% of the mean size) in rev-vdW-DF2, 0.49 (43%) in r²SCAN+rVV10, 0.33 (29%) in optB88-vdW and 0.29 (25%) in RPBE. In rev-vdW-DF2, all of them were too strong. RPBE's error is mostly that of NH₃ and two alkanes, which it binds too weakly or not at all. In rev-vdW-DF2, 7 differences between them of over 0.2 eV (0.61 on average) were 25% off, and 100% had the right sign. So rev-vdW-DF2 missed our pass mark (0.2 eV and 25%, with differences under 50% off and 85% right in sign). Trends between faces are barely tested. No measured case had a halogen, a precursor or a large ligand, or was on Mo or a compound.", "That check is of clean faces. Among spectators only two values were checked, water's binding among O on Ru and CO's barrier to burning among O on Rh (with 0.44 of a layer, against the measured 0.5), and the mean absolute error was 0.18 eV (20% of the mean size) in rev-vdW-DF2, 0.33 (37%) in r²SCAN+rVV10, 0.18 (21%) in optB88-vdW and 0.27 (30%) in RPBE. These are too few for a pass.", "A lower arrangement may exist. A fragment that is no step's reactant has seldom had such a start.", "Of 161 random states and tops on covered faces, a search twice as long from another seed found one lower by over 0.1 eV for 29 (18%), by 1.12 eV at most, and only a higher one for 25. It found one for 1 of the 2 that had none.", "In 14 random cases with no spin in the narrower cells, VASP's r²SCAN+rVV10 gave the saddles' heights over their two ends within 0.008 eV of this program's on average (1.0% of their mean size), and 0.04 eV at worst."], "search": "The learned potential PET-MAD relaxed 56 starts, and then 48 changes to the lowest. The starts brought the free molecule down onto the layer or into a hole in it, so a lower form may lie behind a barrier. Some were set aside, as it broke up (6 starts); a spectator rose out of contact with the slab (6 starts); it bonded to a spectator (5 starts). Another learned potential relaxed the lowest again. DFT relaxed 6 of the proposed structures.", "reaction": "SiH4(g) → SiH4*", "its_energy_eV": {"covered": {"rev-vdW-DF2": -0.86, "r²SCAN+rVV10": -0.94, "optB88-vdW": -0.92, "RPBE": -0.06, "range": "0.88 eV, 127% of their mean size (0.08 eV without RPBE)", "signs": "agree"}}, "entrance": {"about": "A rough estimate of what it costs to get through the layer. PET-MAD pressed the molecule through the layer onto the slab and lifted it off in several ways, and DFT relaxed only the highest point of the lowest one or two, with the height of its centre held and springs that keep its bonds from stretching far, which can raise it. A point whose layer then moved by over 0.8 Å is passed over, so the easiest way in may be lower. It lay 2.7 Å from the slab. That is no saddle, it includes any rearranging of the layer, and the factor has no entropy.", "above_the_free_molecule_eV": {"rev-vdW-DF2": 0.42, "r²SCAN+rVV10": 0.25, "optB88-vdW": 0.35, "RPBE": 1.01, "range": "0.76 eV, 150% of their mean size (0.17 eV without RPBE)", "signs": "agree"}, "°C": [200, 300, 400], "log10_Boltzmann_factor": {"rev-vdW-DF2": [-4.4, -3.7, -3.1], "r²SCAN+rVV10": [-2.7, -2.2, -1.9], "optB88-vdW": [-3.7, -3.0, -2.6], "RPBE": [-10.7, -8.9, -7.5], "range": [8.0, 6.7, 5.6], "range_without_RPBE": [1.7, 1.5, 1.2]}}, "in_rev-vdW-DF2": {"bonded": "H to 1 Rh", "bonds_to_the_slab_Å": {"H4–Rh(s)": [1.71]}, "own_bonds_Å": {"Si1–H2": 1.48, "Si1–H3": 1.48, "Si1–H4": 1.6, "Si1–H5": 1.48}, "bader_charge_e": 0.38, "bader_charges_e": {"Si1": 2.6, "H2": -0.6, "H3": -0.58, "H4": -0.45, "H5": -0.59}, "work_function_eV": {"the_layer_alone": 8.14, "with_it": 7.21}, "wavenumbers_cm-1": "70 74 158 213 245 374 632 680 798 901 908 1944 2204 2243 2249", "to_the_nearest_spectators_Å": ["Si1–F(l) 2.93", "Si1–F(l) 3.00", "H2–F(l) 3.04"], "structure_Å": "Si1 0.00 0.00 3.25; H2 -1.08 -0.99 3.40; H3 -0.30 1.35 3.77; H4 0.12 0.35 1.69; H5 1.35 -0.51 3.56; Rh(s) 0.12 0.23 -0.01; F(l) 0.27 -2.42 1.62; F(l) -2.65 0.23 1.86; F(l) -2.60 -2.82 1.49"}, "notes": ["On the clean face it relaxed to SiH* + 3 H*."], "doubts": ["Some of these results are doubtful; see the notes after them."], "notes_on_the_results": {"doubts": ["On PET-MAD 17 of 56 starts of SiH4* broke up, so it may split where it reaches the slab, as most of those starts put it in a ready hole in the layer. Its state is only the lowest that stayed whole."]}, "run_times": ["a search for a fragment's layers with the learned potential PET-MAD (88 atoms): 1,709 s on 16 vCPUs (AMD EPYC).", "anneals by molecular dynamics, and relaxations with a learned potential, and not DFT (76 atoms): 104 s on one shared H100.", "relaxations with a learned potential, and not DFT, 2 runs (76 to 81 atoms): 2 s each on one shared H100.", "rev-vdW-DF2 relaxation of a slab in our DFT code, 10 runs (76 to 81 atoms): 58 to 852 s each on 16 vCPUs (AMD EPYC, Intel Xeon).", "rev-vdW-DF2 single point on a slab in our DFT code, with a search for lower electronic states, 7 runs (76 to 81 atoms): 35 to 1,778 s each on 16 vCPUs (AMD EPYC, Intel Xeon).", "a search for a fragment's poses with the learned potential PET-MAD (69 atoms): 144 s on 16 vCPUs (AMD EPYC).", "a search for a fragment's poses among spectators with the learned potential PET-MAD (81 atoms): 984 s on 16 vCPUs (Intel Xeon).", "r²SCAN+rVV10 single point on a slab in our DFT code, with a search for lower electronic states, 4 runs (76 to 81 atoms): 178 to 408 s each on 16 vCPUs (AMD EPYC, Intel Xeon).", "optB88-vdW single point on a slab in our DFT code, with a search for lower electronic states, 4 runs (76 to 81 atoms): 54 to 180 s each on 16 vCPUs (AMD EPYC, Intel Xeon).", "RPBE single point on a slab in our DFT code, with a search for lower electronic states, 4 runs (76 to 81 atoms): 43 to 93 s each on 16 vCPUs (AMD EPYC, Intel Xeon).", "rev-vdW-DF2 force constants of an adsorbate by finite differences in our DFT code (81 atoms): 799 s on 16 vCPUs (Intel Xeon).", "rev-vdW-DF2 relaxation with a molecule's height held in our DFT code, with the learned potential PET-MAD choosing the steps, 2 runs (81 atoms): 70 to 141 s each on 16 vCPUs (AMD EPYC, Intel Xeon)."]}